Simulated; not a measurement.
{"formula": "Ba4CaCu2Fe4F28", "space_group": "C2", "property": "effective masses", "method": {"name": "r²SCAN+U without spin–orbit coupling or phonons, as the bare bands' conductivity masses, averaged over each edge's carriers at 300 K", "program": "The DFT code and BoltzTraP2 26.3.1"}, "notes": ["A carrier's mass is the harmonic mean over directions.", "The distance to the next band is the least at one k-point, among the states within 0.1 eV of the edge.", "The masses are averaged over magnetic domains.", "The moments are held in their order, which a real crystal may have lost at 300 K. Another order, even of nearly the same energy, can halve or double a heavy mass.", "Values are capped at 50 mₑ. A heavier mass is only rough, and the interpolation's noise can make it far too light.", "These masses can depend strongly on the U, and with the same U two codes differed by a quarter in one of our tests. Real carriers in such a crystal may hop as small polarons, which are left out.", "The remaining notes are on the crystal's structure and ground state.", "In our tests on five chlorides and bromides, the gap in r²SCAN with a U was up to 1.5 eV too narrow. We have tested no fluoride, whose gap may be several eV too narrow.", "r²SCAN+U can choose the wrong magnetic order, or give one to a crystal that really has none."], "caution": "Some of these results are doubtful; see the notes after them.", "structure": {"cell": {"a": 13.804, "b": 5.347, "c": 14.753, "beta": 91.68}, "sites": [["Ba", "4c", 0.1942, 0, 0.3797], ["Ba", "4c", 0.1924, 0.0808, 0.8615], ["Ca", "2a", 0, 0.6115, 0], ["Cu", "4c", -0.0058, 0.5308, 0.7496], ["Fe", "4c", 0.1118, 0.0219, 0.6214], ["Fe", "4c", 0.1183, 0.0485, 0.1222], ["F", "4c", 0.017, 0.0639, 0.4084], ["F", "4c", 0.013, 0.9711, 0.9099], ["F", "4c", 0.0503, 0.4798, 0.8631], ["F", "4c", 0.0643, 0.5729, 0.3573], ["F", "4c", 0.0711, 0.8178, 0.7325], ["F", "4c", 0.0853, 0.2421, 0.2286], ["F", "4c", 0.1249, 0.3293, 0.0419], ["F", "4c", 0.1484, 0.7495, 0.5511], ["F", "4c", 0.1029, 0.316, 0.7078], ["F", "4c", 0.1175, 0.7443, 0.1977], ["F", "4c", 0.1586, 0.8261, 0.0251], ["F", "4c", 0.1714, 0.2332, 0.5361], ["F", "4c", 0.237, 0.9964, 0.6887], ["F", "4c", 0.2505, 0.0834, 0.1613]], "relaxed_in": "r²SCAN+U (U = 2.5 eV on Fe)", "starting_structure": "a calculated one from the Materials Project"}, "values": {"electron_mass_mₑ": "over 50", "electron_masses_by_direction_mₑ": {"along b": 24, "along a": "over 50", "normal to the ab plane": "over 50"}, "electron_density_of_states_mass_mₑ": 15, "effective_density_of_conduction_states_at_300_K_per_cm3": 1.5e+21, "distance_to_the_next_conduction_band_of_its_spin_eV": 0.0, "hole_mass_mₑ": "over 50", "hole_masses_by_direction_mₑ": {"along a": 34, "along b": "over 50", "normal to the ab plane": "over 50"}, "hole_density_of_states_mass_mₑ": 16, "effective_density_of_valence_states_at_300_K_per_cm3": 1.6e+21, "distance_to_the_next_valence_band_of_its_spin_eV": 0.01}, "ground_state": {"method": "r²SCAN+U", "program": "dft", "energy_above_hull_meV_per_atom": 46, "magnetic_order": "antiferromagnetic"}, "notes_on_the_results": {"notes": ["Electrons: 23.5 mₑ along b, 190 along a and 640 normal to the ab plane, with a harmonic mean of 61. Their density-of-states mass, with all bands and valleys, is 15.4 mₑ. At the edge's own wavevector, the next band of its spin lies 0.01 eV higher. Among the states within 0.1 eV of the edge, that vertical distance falls to zero.", "Holes: 34.0 mₑ along a, 130 along b and 12000 normal to the ab plane, with a harmonic mean of 81. Their density-of-states mass, with all bands and valleys, is 15.9 mₑ. At the edge's own wavevector, the next band of its spin lies 0.02 eV lower. Among the states within 0.1 eV of the edge, that vertical distance falls to about 0.01 eV.", "The gap of these bands, 0.81 eV, is well under HSE06's, 2.01, but HSE06 can overstate the gaps of such compounds, so either may be the nearer.", "The magnetic cell is twice as large as the crystal's primitive cell. That folds the bands, so the next band can be the same one, brought from another wavevector.", "The remaining notes are on the crystal's structure and ground state.", "The crystal's relaxation moved far from the starting structure."], "on_the_method": {"known_error": "We have no test on magnets or on bands as narrow as its electrons' and holes', whose masses depend strongly on the functional and the U, and whose real carriers often hop as small polarons."}}, "run_times": {"this_property": ["r²SCAN+U single point with band energies, 9 runs (78 atoms, 48 k-points, spin-polarised): from 2.6 min (bands at 1 k-point) to 13 min (bands at 108 k-points) on 16 vCPUs (AMD EPYC), summing to 84 min.", "BoltzTraP2, band interpolation and Boltzmann transport (78 atoms, 16 bands, 36 irreducible k-points): 4 s on 4 vCPUs (AMD EPYC).", "Together these used 23 vCPU-hours."]}}